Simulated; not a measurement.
{"formula": "BiZnInF6", "space_group": "P312", "property": "orbital make-up of the electronic states", "method": {"name": "r²SCAN, with Löwdin's projections of the states", "program": "our DFT code", "known_error": "In our tests on 61 crystals, our DFT code and VASP agreed within 0.05 eV on a centre and 1 point on a share nine times in ten, but another choice of orbitals often changes a share by 10 to 60% of itself, and typically moves a centre by 0.1 eV, or by 0.3 for an early metal's d and 0.7 for a metal's p."}, "notes": ["Our DFT code projects the states on free atoms' orbitals, made orthogonal by Löwdin's method, and our own script averages over energy, so counts and shares are approximate.", "A shell's centre is the mean energy of the middle 80% of its filled states, over all its element's atoms, and its marks are the means around their 10% and 90% points. Its count includes its share of the bonds, so a formally empty shell has one too.", "What a shell has below the lowest energy that is counted, as in the 2s bands of N, O and F, is left out, so its count can be short.", "In our tests against measurement (in arXiv:1505.05245 and arXiv:2007.11150), r²SCAN put the d states of Zn and Cd 1.6 to 3.2 eV too high.", "Energies are from the valence-band top, and states are counted down to −12 eV, or −17 for Bi 6s, Zn 3d and In 5s. A shell may have gaps between its marks, so its centre is a mean and needn't be a level. Weight in a distant band can pull a mark far out, and the centre too.", "The shares of the highest filled and the lowest empty state are means over any states that are degenerate with them. Those within 0.3 eV can differ, since a flatter band nearby can outweigh that state.", "The rest of the states lies in shells that aren't named, such as most elements' outer s, or in no orbital, as between the atoms. Most metals' empty p shells aren't projected on, so their neighbours' counts and shares take in part of that weight.", "These states are calculated without spin–orbit coupling, which would split Bi 6p and In 5p.", "The remaining notes are on the crystal's structure and ground state.", "Without spin–orbit coupling, the gap in r²SCAN of a compound of Pb, Bi or Po can be far wider than the real one, as it is in PbTe and Bi₂Te₃.", "With spin–orbit coupling a gap in r²SCAN is usually too narrow, so it needn't be nearer the real one than the gap without."], "structure": {"cell": {"a": 5.84, "c": 5.622}, "sites": [["Bi", "1a", 0, 0, 0], ["Zn", "1c", "1/3", "2/3", 0], ["In", "1f", "2/3", "1/3", 0.5], ["F", "6l", 0.0571, 0.3625, 0.2019]], "relaxed_in": "r²SCAN", "starting_structure": "a calculated one from the Alexandria database"}, "values": {"filled_shells": {"Bi 6s": {"electrons_per_atom": 1.9, "centre_eV": -8.55, "lower_mark_eV": -10.2, "upper_mark_eV": -1.5}, "Bi 6p": {"electrons_per_atom": 1.0, "centre_eV": -5.18, "lower_mark_eV": -6.0, "upper_mark_eV": -3.3}, "Zn 3d": {"electrons_per_atom": 10.0, "centre_eV": -4.59, "lower_mark_eV": -5.9, "upper_mark_eV": -2.5}, "In 5s": {"electrons_per_atom": 1.9, "centre_eV": -0.96, "lower_mark_eV": -4.7, "upper_mark_eV": -0.1}, "In 5p": {"electrons_per_atom": 0.4, "centre_eV": -4.01, "lower_mark_eV": -5.8, "upper_mark_eV": -2.2}, "F 2p": {"electrons_per_atom": 5.7, "centre_eV": -4.11, "lower_mark_eV": -5.9, "upper_mark_eV": -2.5}}, "shares_within_0.3_eV_of_the_valence_band_top_percent": {"In 5s": 68, "F 2p": 26, "Bi 6s": 2, "Bi 6p": 1, "Zn 3d": 1, "the rest": 2}, "shares_within_0.3_eV_of_the_conduction_band_bottom_percent": {"Bi 6p": 55, "In 5p": 23, "F 2p": 13, "In 5s": 1, "the rest": 8}, "shares_of_the_highest_filled_state_percent": {"In 5s": 70, "F 2p": 27, "Zn 3d": 2, "the rest": 1}, "shares_of_the_lowest_empty_state_percent": {"Bi 6p": 55, "In 5p": 23, "F 2p": 15, "the rest": 6}}, "ground_state": {"method": "r²SCAN", "program": "our DFT code", "energy_above_hull_meV_per_atom": 178, "magnetic_order": "none"}, "run_times": {"this_property": ["Our DFT code, r²SCAN single point with density of states (9 atoms, 5×5×5 k-mesh, 1,210-point k-mesh for the density of states): 14 s on 16 vCPUs (AMD EPYC)."]}}